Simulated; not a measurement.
{"formula": "Na3MnTi2Te6", "space_group": "C2/m", "property": "Bader charges", "method": {"name": "r²SCAN+rVV10, with Bader's analysis of the density", "program": "our DFT code", "known_error": "In our tests on over 100 crystals, our DFT code's and VASP's mean charges of an element differed by 0.01 e in the median, and by about 0.3 e at most, in perchlorates, where our DFT code's match a calculation with all the electrons."}, "notes": ["A Bader charge is not an oxidation state: in a salt it's usually smaller, and in an alloy it also counts how the atoms share the space.", "Our own script averages the atoms' charges, and gives any maximum of the density on a bond between two like atoms of a non-metal or metalloid to those atoms.", "The values leave out spin–orbit coupling.", "The remaining notes are on the crystal's structure and ground state.", "r²SCAN+rVV10 can choose the wrong magnetic order, or give one to a crystal that really has none."], "caution": "The crystal's structure or ground state is in some doubt; see the notes after the results.", "structure": {"cell": {"a": 7.13, "b": 12.207, "c": 7.768, "beta": 107.84}, "sites": [["Na", "2a", 0, 0, 0], ["Na", "4g", 0, 0.3275, 0], ["Mn", "2d", 0, 0.5, 0.5], ["Ti", "4h", 0, 0.1514, 0.5], ["Te", "4i", 0.2375, 0, 0.7284], ["Te", "8j", 0.2365, 0.3299, 0.7058]], "relaxed_in": "r²SCAN+rVV10", "starting_structure": "a calculated one from the Alexandria database"}, "values": {"mean_charges_e": {"Na": 0.84, "Mn": 1.02, "Ti": 1.52, "Te": -1.1}, "mean_basin_volumes_Å3": {"Na": 9.9, "Mn": 13.6, "Ti": 11.7, "Te": 42.5}}, "ground_state": {"method": "r²SCAN+rVV10", "program": "our DFT code", "energy_above_hull_meV_per_atom": 19, "magnetic_order": "ferromagnetic", "kind_of_order_is_decided_in_this_method": false}, "notes_on_the_results": {"notes": ["The remaining notes are on the crystal's structure and ground state.", "The magnetic order is undecided, since the lowest states are too close to rank with confidence.", "Calculated moments can open a gap as narrow as this crystal's in one that is really a metal, as r²SCAN's do in TaSe₂, though a real gap may also be wider."]}, "run_times": {"this_property": ["Our DFT code, r²SCAN+rVV10 single point with Bader charges (12 atoms, 336 k-points, spin-polarised): 1.7 min on 16 vCPUs (Intel Xeon)."]}}